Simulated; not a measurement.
{"formula": "Ni5AuSe8", "space_group": "F-43m", "property": "magnetic moments under pressure", "method": {"name": "r²SCAN, from cells of slightly less and more volume with the shape and atoms relaxed, at 0 K", "program": "dft", "known_error": "In our tests of r²SCAN on three strongly magnetic metals, the net moment's fall with pressure was within 12% of the measured one in two of them, but three times too small in YFe₂, and in 29 crystals whose d ln m/d ln V was 1 or more, another meta-GGA found no magnetic order in half, and typically differed by a factor of two in the rest."}, "notes": ["The values leave out spin–orbit coupling.", "The remaining notes are on the crystal's structure and ground state.", "Without a U, r²SCAN can turn an insulating sulfide or selenide with moments into a metal, as r²SCAN did GaV₄S₈ in our tests, though most such metals had no gap in HSE06 either.", "r²SCAN can give a metal moments that are too large, or that the real one lacks, and can choose the wrong order."], "structure": {"cell": {"a": 10.157}, "sites": [["Ni", "4a", 0, 0, 0], ["Ni", "16e", 0.6258, 0.6258, 0.6258], ["Au", "4c", 0.25, 0.25, 0.25], ["Se", "16e", 0.3908, 0.3908, 0.3908], ["Se", "16e", 0.8663, 0.8663, 0.8663]], "relaxed_in": "r²SCAN", "starting_structure": "a calculated one from the Alexandria database"}, "values": {"log_moment_slope_with_log_volume": 4.86, "hydrostatic_bulk_modulus_GPa": 85.7}, "ground_state": {"method": "r²SCAN", "program": "dft", "energy_above_hull_meV_per_atom": 35, "magnetic_order": "ferrimagnetic"}, "notes_on_the_results": {"notes": ["With 2% less and more volume (steps of 0.02 in ln V), and the shape and atoms relaxed, in the same magnetic order, the pressure changes by +1.80 and −1.62 GPa, which is a bulk modulus of 85.7 GPa.", "The integral of the spin density's size, which is 0.26 μB per atom, changes by −9.71% when squeezed and by +9.71% when stretched, so d ln m/d ln V is 4.86. The net moment changes by +0.054 and −0.073 μB per formula unit."]}, "run_times": {"this_property": ["r²SCAN relaxation in a fixed cell, 3 runs (14 atoms, 7×7×7 k-mesh, spin-polarised): from 21 s (3 steps) to 31 s (4 steps) on 16 vCPUs (AMD EPYC), summing to 75 s."]}}